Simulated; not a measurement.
{"formula": "Hf3Fe2Co", "space_group": "P4/mmm", "property": "relaxed structure and formation energy", "method": {"name": "r²SCAN", "program": "our DFT code", "known_error": "On magnetic metals in our tests, it missed measured formation enthalpies by 0.08 eV per atom and volumes by 2% on average. Its competing phases and elements may have used any of our builds. Put on one zero, their energies agreed within 0.13 meV per atom in nine of ten, but about one magnetic run in fifty ended in another state."}, "notes": ["A learned potential took the relaxation's first steps, and DFT finished it. No distortion of lower symmetry was looked for, except any that an order of spins or orbitals brings, so the crystal may be unstable against one.", "The values with spin–orbit coupling rest on a further run, with no atom moved and the spins started along c. All the others leave it out. In our tests on six compounds, our DFT code and VASP differed by 0.01 eV per atom on average in the coupling's effect on the formation energy.", "The hull is built from a list of measured and predicted phases of these elements, in the same method. Most of those were relaxed by a learned potential and then loosely by DFT, which in a few left the potential's cell as it was.", "In our tests the cohesive energies of 22 transition metals missed by 0.4 eV per atom on average, and a compound carries its elements' errors in proportion.", "The states at the Fermi level are averaged over about 0.1 eV.", "A label such as Hf1 counts that element's sites, in the structure's order.", "The formation energy is relative to hcp Hf, ferromagnetic bcc Fe and ferromagnetic fcc Co (lower in r²SCAN than its usual form).", "Our list of phases has no other structure of this formula, so none was compared.", "r²SCAN puts the magnetic metals Cr, Fe and Co too low in energy beside many of their compounds, so one that has been made can seem unstable, most of all where that element is among its competing phases. In our tests, the formation energies of CoSb, Co₂P, Zr₂Co, HfCo₂, FeGe, FeSi and Cr₃Si lay about 0.1 to 0.2 eV per atom above measured ones, but those of Pt's alloys with Cr or Fe (CrPt₃, FePt, FePt₃ and Fe₃Pt) lay about as far below.", "r²SCAN can give a metal moments that are too large, or that the real one lacks, and can choose the wrong order."], "caution": "Some of these results are doubtful; see the notes after them.", "values": {"formation_energy_eV_per_atom": -0.219, "energy_above_hull_meV_per_atom": 46, "cohesive_energy_eV_per_atom": 5.74, "band_gap_eV": 0.0, "states_at_fermi_level_per_eV_per_atom": 0.44, "unenhanced_sommerfeld_coefficient_mJ_per_K2_per_mol_of_atoms": 1.04, "density_g_per_cm3": 12.53, "volume_Å3_per_atom": 15.59, "magnetic_order": "antiferromagnetic", "kind_of_order_is_decided_in_this_method": false, "net_moment_μB_per_formula_unit": 0.0, "formation_energy_with_spin_orbit_eV_per_atom": -0.231, "band_gap_with_spin_orbit_eV": 0.0, "states_at_fermi_level_with_spin_orbit_per_eV_per_atom": 0.44, "dimensions_of_bonding": 3, "is_polar": false, "nearest_neighbours_Å": {"Hf–Fe": 2.71, "Hf–Co": 2.74}, "neighbours": {"Hf1": "8 Fe at 2.73 Å and 6 Hf at 3.14 Å", "Hf2": "4 Fe at 2.71 Å, 4 Co at 2.74 Å and 6 Hf (5 at 3.14 and 1 at 3.23 Å)", "Fe": "8 Hf (4 at 2.71 and 4 at 2.73 Å), 5 Fe (4 at 3.14 and 1 at 3.17 Å) and 1 Co at 3.16 Å", "Co": "8 Hf at 2.74 Å, 4 Co at 3.14 Å and 2 Fe at 3.16 Å"}, "lowest_mixture_of_other_formulas": [{"formula": "HfFe2", "space_group": "Fd-3m", "share_of_atoms": 0.5, "formation_energy_eV_per_atom": -0.256, "structure_is_from": "the Materials Project"}, {"formula": "HfCo", "space_group": "Pm-3m", "share_of_atoms": 0.333, "formation_energy_eV_per_atom": -0.412, "structure_is_from": "the Materials Project"}, {"formula": "Hf", "share_of_atoms": 0.167}], "energy_above_that_mixture_meV_per_atom": 46}, "structure": {"cell": {"a": 3.139, "c": 9.497}, "sites": [["Hf", "1a", 0, 0, 0], ["Hf", "2g", 0, 0, 0.3302], ["Fe", "2h", 0.5, 0.5, 0.167], ["Co", "1d", 0.5, 0.5, 0.5]], "relaxed_in": "r²SCAN", "before_relaxation": {"source": "a calculated one from the Alexandria database", "space_group": "P4/mmm", "cell": {"a": 3.15, "c": 9.379}, "sites": [["Hf", "1a", 0, 0, 0], ["Hf", "2g", 0, 0, 0.3322], ["Fe", "2h", 0.5, 0.5, 0.1687], ["Co", "1d", 0.5, 0.5, 0.5]]}}, "notes_on_the_results": {"notes": ["The relaxed crystal is itself among the listed phases, one from Alexandria.", "The magnetic order is undecided, since the lowest states are too close to rank with confidence.", "In its magnetic order, a distortion strains the crystal by up to 0.9%, which is averaged out in the structure that is given."]}, "run_times": {"relaxation_and_ground_state": ["The learned potential PET-OMat, first guess at the structure, which DFT may not use (6 atoms): 10 s on 4 vCPUs (Intel Xeon).", "Our DFT code, r²SCAN single point, 22 runs: from 5 s (6 atoms, 486 k-points, light settings) to 52 s (12 atoms, 294 k-points, spin-polarised, light settings) on 4 vCPUs (AMD EPYC), summing to 8.9 min.", "Our DFT code, r²SCAN single point, 6 runs (spin-polarised): from 14 s (12 atoms, 300 k-points, light settings) to 63 s (24 atoms, 192 k-points, light settings) on 16 vCPUs (AMD EPYC), summing to 4.1 min.", "Our DFT code, r²SCAN relaxation, 8 runs (spin-polarised): from 12 s (6 atoms, 392 k-points, 5 steps) to 37 s (12 atoms, 196 k-points, 6 steps) on 16 vCPUs (AMD EPYC), summing to 2.6 min.", "Our DFT code, r²SCAN single point (12 atoms, 400 k-points, spin-polarised, light settings): 4.3 min on 32 vCPUs (AMD EPYC).", "Our DFT code, r²SCAN single point, 2 runs (6 atoms, spin-polarised, light settings): 21 s (400 k-points) and 26 s (392 k-points) on 4 vCPUs (AMD EPYC).", "Our DFT code, r²SCAN single point with band energies (12 atoms, 512 k-points, bands at 222 k-points, spin-polarised): 77 s on 16 vCPUs (AMD EPYC).", "Our DFT code, r²SCAN single point with density of states (12 atoms, 135 k-points, 1,080-point k-mesh for the density of states, spin-polarised): 29 s on 16 vCPUs (AMD EPYC).", "Our DFT code, r²SCAN+SOC single point with density of states (12 atoms, 135 k-points, 1,080-point k-mesh for the density of states): 1.8 min on 16 vCPUs (AMD EPYC).", "Together these used 5.7 vCPU-hours."]}}